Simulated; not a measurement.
{"formula": "K2LiRh3F12", "space_group": "R-3m", "property": "orbital make-up of the electronic states", "method": {"name": "r²SCAN, with Löwdin's projections of the states", "program": "our DFT code", "known_error": "In our tests on 61 crystals, our DFT code and VASP agreed within 0.05 eV on a centre and 1 point on a share nine times in ten, but another choice of orbitals often changes a share by 10 to 60% of itself, and typically moves a centre by 0.1 eV, or by 0.3 for an early metal's d and 0.7 for a metal's p."}, "notes": ["Our DFT code projects the states on free atoms' orbitals, made orthogonal by Löwdin's method, and our own script averages over energy, so counts and shares are approximate.", "A shell's centre is the mean energy of the middle 80% of its filled states, over all its element's atoms, and its marks are the means around their 10% and 90% points. Its count includes its share of the bonds, so a formally empty shell has one too.", "What a shell has below the lowest energy that is counted, as in the 2s bands of N, O and F, is left out, so its count can be short.", "Energies are from the valence-band top, and states are counted down to −12 eV, or −17 for K 3p. A shell may have gaps between its marks, so its centre is a mean and needn't be a level. Weight in a distant band can pull a mark far out, and the centre too.", "The shares of the highest filled and the lowest empty state are means over any states that are degenerate with them. Those within 0.3 eV can differ, since a flatter band nearby can outweigh that state.", "The rest of the states lies in shells that aren't named, such as most elements' outer s, or in no orbital, as between the atoms. Most metals' empty p shells aren't projected on, so their neighbours' counts and shares take in part of that weight.", "The remaining notes are on the crystal's structure and ground state.", "In our tests on compounds of Rh, Ir, Pd, Pt or Au with oxygen or a halogen, the gap in r²SCAN was typically 30 to 50% narrower than HSE06's, which may itself be too wide."], "structure": {"cell": {"a": 7.177, "c": 17.887}, "sites": [["K", "6c", 0, 0, 0.3493], ["Li", "3a", 0, 0, 0], ["Rh", "9d", 0.5, 0, 0.5], ["F", "18h", 0.1376, 0.8624, 0.1948], ["F", "18h", 0.1366, 0.8634, 0.9408]], "relaxed_in": "r²SCAN", "starting_structure": "a calculated one from the Alexandria database"}, "values": {"filled_shells": {"K 3p": {"electrons_per_atom": 6.0, "centre_eV": -12.45, "lower_mark_eV": -12.5, "upper_mark_eV": -12.4}, "Rh 4d": {"electrons_per_atom": 7.1, "centre_eV": -2.05, "lower_mark_eV": -6.6, "upper_mark_eV": -0.1}, "F 2p": {"electrons_per_atom": 5.6, "centre_eV": -4.37, "lower_mark_eV": -6.7, "upper_mark_eV": -2.1}}, "shares_within_0.3_eV_of_the_valence_band_top_percent": {"Rh 4d": 70, "F 2p": 28, "the rest": 2}, "shares_within_0.3_eV_of_the_conduction_band_bottom_percent": {"Rh 4d": 71, "F 2p": 22, "the rest": 7}, "shares_of_the_highest_filled_state_percent": {"Rh 4d": 71, "F 2p": 27, "the rest": 2}, "shares_of_the_lowest_empty_state_percent": {"Rh 4d": 72, "F 2p": 21, "the rest": 7}}, "ground_state": {"method": "r²SCAN", "program": "our DFT code", "energy_above_hull_meV_per_atom": 46, "magnetic_order": "none"}, "notes_on_the_results": {"notes": ["The highest energy at which K 3p holds most of the states is −12.35 eV, and the next band begins 4.45 eV above that."]}, "run_times": {"this_property": ["Our DFT code, r²SCAN single point with density of states (18 atoms, 5×5×5 k-mesh, 10×10×10 k-mesh for the density of states): 32 s on 16 vCPUs (Intel Xeon)."]}}